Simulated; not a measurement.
{"formula": "WRu3", "space_group": "P-6m2", "property": "thermal expansion", "method": {"name": "the quasi-harmonic approximation to first order (Grüneisen's relation), by finite displacements in r²SCAN", "program": "The DFT code for the forces and stresses, with our own scripts for the phonons and their sums", "known_error": "In our test of r²SCAN on 24 metals, mostly elements, the mean coefficient near 300 K was typically 10% from the measured one, and nine in ten were within 27%, while along an axis r²SCAN and PBEsol differed by up to 7 × 10⁻⁶/K in seven metals, and by 17 in a layered one."}, "notes": ["The phonons are frozen waves at 4 special wavevectors, in supercells of up to 16 atoms, with the crystal pulled and pushed by up to 0.8%.", "The modes and the stiffness are kept as at 0 K, so above 300 K a real crystal's coefficient usually rises further than these do.", "The full quasi-harmonic approximation, which lets the crystal soften as it swells and here, as a simplification, takes each frequency as a straight line in the strain, is no surer than the first order.", "In our test, a finer set of wavevectors typically moved the Grüneisen parameter of a group of modes by under 0.1, but by up to 0.4, and its mean frequency by up to 6%.", "The listed modes are at the volume of 0 K, and their Grüneisen parameters are for pressure from all sides. A single mode's is less sure than a group's, above all at a low frequency.", "In a metal the axes are much less sure than their mean.", "Left out are defects, melting and other changes of phase, and any anharmonicity beyond the modes' shift with strain.", "A mean coefficient is over the directions, and at one temperature unless a range is named. The bulk moduli are Reuss's bound. Those at 0 and 300 K are the static lattice's at those temperatures' volumes, so they have only the softening that comes from swelling. The modes are grouped by frequency, and their Grüneisen parameters are weighted by heat capacity. Those, the thermal pressures and any compliances are at the volume of 0 K with zero-point motion, and the mean coefficient is the thermal pressure over three times the modulus there.", "Wavevectors q are in the reciprocal axes of the conventional cell.", "The values leave out spin–orbit coupling."], "caution": "The crystal's structure or ground state is in some doubt; see the notes after the results.", "values": {"mean_linear_expansion_at_300_K_1e-6_per_K": 6.9, "expansion_by_axis_at_300_K_1e-6_per_K": {"a": 6.3, "b": 6.3, "c": 8.0}, "thermal_pressure_by_axis_at_300_K_MPa_per_K": {"a": 6.4, "b": 6.4, "c": 7.3}, "compliances_at_0_K_per_TPa": {"S11 + S12": 1.57, "S13": -0.5, "S33": 1.96}, "mean_linear_expansion_by_temperature_1e-6_per_K": {"100 K": 4.6, "200 K": 6.4, "300 K": 6.9, "400 K": 7.1, "500 K": 7.2, "700 K": 7.4, "1000 K": 7.5, "1300 K": 7.6}, "mean_linear_expansion_from_300_to_1000_K_1e-6_per_K": 7.3, "fully_quasi_harmonic_expansion_at_300_K_1e-6_per_K": 7.2, "electrons_part_of_expansion_1e-6_per_K": 0.1, "mean_gruneisen_parameter_at_300_K": 2.35, "mean_frequency_by_third_of_the_modes_cm-1": {"lowest": 111, "middle": 172, "highest": 216}, "gruneisen_parameter_by_third_of_the_modes": {"lowest": 2.3, "middle": 2.5, "highest": 2.4}, "part_of_mean_expansion_by_third_of_the_modes_1e-6_per_K": {"lowest": 2.2, "middle": 2.4, "highest": 2.2}, "thermal_pressure_at_300_K_MPa_per_K": 6.7, "zero_point_swelling_percent_of_volume": 0.26, "volume_at_300_K_Å3_per_atom": 14.22, "density_at_300_K_g_per_cm3": 14.21, "static_bulk_modulus_GPa": 325, "bulk_modulus_at_0_K_GPa": 322, "bulk_modulus_at_300_K_GPa": 316, "heat_capacity_at_constant_pressure_at_300_K_J_per_K_mol_atoms": 24.6, "specific_heat_at_300_K_J_per_g_K": 0.202, "electrons_part_of_heat_capacity_J_per_K_mol_atoms": 0.6, "calculated_wavevectors": [{"at": "A", "percent_of_zone": 6.2, "modes_as_cm-1_and_gruneisen_parameter": [[55, 1.7], [55, 1.7], [56, 1.8], [56, 1.8], [111, 2.0], [111, 2.0], [112, 1.9], [124, 2.0], [173, 1.46], [173, 1.46], [178, 3.33], [226, 2.94]]}, {"at": "q = (1/4, 0, 1/2)", "percent_of_zone": 37.5, "modes_as_cm-1_and_gruneisen_parameter": [[74, 2.8], [101, 1.9], [116, 2.0], [125, 1.8], [156, 1.8], [159, 2.9], [167, 2.1], [192, 2.79], [195, 2.38], [196, 1.67], [225, 2.42], [232, 2.21]]}, {"at": "L", "percent_of_zone": 18.8, "modes_as_cm-1_and_gruneisen_parameter": [[87, 2.9], [119, 2.1], [133, 3.0], [135, 2.1], [153, 2.8], [165, 2.2], [169, 3.0], [191, 3.46], [194, 2.04], [214, 2.77], [226, 2.76], [232, 2.29]]}, {"at": "q = (1/4, 1/4, 1/2)", "percent_of_zone": 37.5, "modes_as_cm-1_and_gruneisen_parameter": [[97, 2.2], [121, 2.4], [146, 2.7], [149, 2.7], [164, 2.7], [178, 2.18], [196, 2.78], [198, 2.24], [212, 2.27], [220, 2.48], [224, 2.35], [227, 2.42]]}]}, "structure": {"cell": {"a": 2.737, "c": 8.707}, "sites": [["W", "1a", 0, 0, 0], ["Ru", "1b", 0, 0, 0.5], ["Ru", "2h", "1/3", "2/3", 0.2563]], "relaxed_in": "r²SCAN", "starting_structure": "an ordered model of a disordered alloy, made by putting other elements into a structure from the Materials Project or the Crystallography Open Database and relaxing it with the learned potential PET-OMat"}, "ground_state": {"method": "r²SCAN", "program": "dft", "energy_above_hull_meV_per_atom": 131, "magnetic_order": "none"}, "notes_on_the_results": {"notes": ["The wavevectors were chosen by the learned potentials PET-OMAD and PET-MAD, which give 6.5 and 8.6 × 10⁻⁶/K for the mean coefficient, on structures that the potentials relaxed and DFT didn't. In our tests such a set typically missed a denser one's mean coefficient by 1%, and one time in ten by 4%, and an axis by three times as much.", "No mode at these wavevectors has a negative Grüneisen parameter.", "In DFT the crystal has no imaginary mode at the wavevectors that were calculated for these numbers, near the volume that zero-point motion gives it. The electrons are smeared by 0.25 eV, which can hide an instability that comes from states near the Fermi level. The crystal is stable throughout the zone in the learned potentials PET-OMAD, PET-MAD and PET-OMat, on structures that the potentials relaxed and DFT didn't.", "A separate calculation of its harmonic spectrum, by frozen waves, found no imaginary mode at its own wavevectors.", "The remaining notes are on the crystal's structure and ground state.", "The crystal lies 131 meV per atom above another structure of this formula, one from the Materials Project in space group P6_3/mmc."]}, "run_times": {"this_property": ["The learned potential PET-OMAD, relaxation, and quasi-harmonic phonons in supercells (4-atom unit cell): 56 s on 4 vCPUs (AMD EPYC).", "The learned potential PET-MAD, relaxation, and quasi-harmonic phonons in supercells (4-atom unit cell): 91 s on 4 vCPUs (AMD EPYC).", "The learned potential PET-OMat, relaxation, and quasi-harmonic phonons in supercells (4-atom unit cell): 54 s on 4 vCPUs (AMD EPYC).", "r²SCAN single point, 36 runs: from 18 s (4 atoms, 3,087 k-points) to 75 s (8 atoms, 240 k-points) on 4 vCPUs, summing to 19 min.", "r²SCAN single point, 28 runs (16 atoms): from 19 s (120 k-points) to 37 s (144 k-points) on 16 vCPUs (AMD EPYC), summing to 11 min.", "Together these used 4.3 vCPU-hours."]}}